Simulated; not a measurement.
{"formula": "SrCa2SnTe4", "space_group": "P2/m", "property": "orbital make-up of the electronic states", "method": {"name": "r²SCAN+rVV10, with Löwdin's projections of the states", "program": "our DFT code", "known_error": "In our tests on 61 crystals, our DFT code and VASP agreed within 0.05 eV on a centre and 1 point on a share nine times in ten, but another choice of orbitals often changes a share by 10 to 60% of itself, and typically moves a centre by 0.1 eV, or by 0.3 for an early metal's d and 0.7 for a metal's p."}, "notes": ["Our DFT code projects the states on free atoms' orbitals, made orthogonal by Löwdin's method, and our own script averages over energy, so counts and shares are approximate.", "A shell's centre is the mean energy of the middle 80% of its filled states, over all its element's atoms, and its marks are the means around their 10% and 90% points. Its count includes its share of the bonds, so a formally empty shell has one too.", "Energies are from the valence-band top, and states are counted down to −17 eV. A shell may have gaps between its marks, so its centre is a mean and needn't be a level. Weight in a distant band can pull a mark far out, and the centre too.", "The shares of the highest filled and the lowest empty state are means over any states that are degenerate with them. Those within 0.3 eV can differ, since a flatter band nearby can outweigh that state.", "The rest of the states lies in shells that aren't named, such as most elements' outer s, or in no orbital, as between the atoms. Most metals' empty p shells aren't projected on, so their neighbours' counts and shares take in part of that weight.", "The empty d shells of Sr and Ca are projected on for the shares, and not for the counts.", "The d shells of Sr and Ca are wide enough to take in part of the neighbours' states, so their weight in the filled states can be too high.", "These states are calculated without spin–orbit coupling, which would split Sn 5p and Te 5p.", "The remaining notes are on the crystal's structure and ground state.", "The gap in r²SCAN+rVV10 is typically 20 to 30% too narrow, by our tests."], "values": {"filled_shells": {"Sn 5s": {"electrons_per_atom": 1.9, "centre_eV": -5.45, "lower_mark_eV": -8.3, "upper_mark_eV": -0.3}, "Sn 5p": {"electrons_per_atom": 1.8, "centre_eV": null, "lower_mark_eV": null, "upper_mark_eV": -1.7}, "Te 5s": {"electrons_per_atom": 1.8, "centre_eV": -10.32, "lower_mark_eV": -10.7, "upper_mark_eV": -9.4}, "Te 5p": {"electrons_per_atom": 5.1, "centre_eV": -1.78, "lower_mark_eV": -3.2, "upper_mark_eV": -0.7}}, "shares_within_0.3_eV_of_the_valence_band_top_percent": {"Te 5p": 61, "Sn 5s": 22, "Ca 3d": 11, "Sr 4d": 3, "Sn 5p": 1, "the rest": 2}, "shares_within_0.3_eV_of_the_conduction_band_bottom_percent": {"Ca 3d": 32, "Sn 5p": 24, "Sr 4d": 20, "Te 5p": 5, "Te 5s": 4, "the rest": 15}, "shares_of_the_highest_filled_state_percent": {"Te 5p": 61, "Sn 5s": 26, "Sr 4d": 9, "the rest": 4}, "shares_of_the_lowest_empty_state_percent": {"Ca 3d": 51, "Sr 4d": 39, "Te 5p": 1, "the rest": 10}}, "structure": {"cell": {"a": 7.885, "b": 4.548, "c": 7.912, "beta": 109.41}, "sites": [["Sr", "1a", 0, 0, 0], ["Ca", "1f", 0, 0.5, 0.5], ["Ca", "1g", 0.5, 0, 0.5], ["Sn", "1e", 0.5, 0.5, 0], ["Te", "2m", 0.2536, 0, 0.7444], ["Te", "2n", 0.2584, 0.5, 0.2593]], "relaxed_in": "r²SCAN+rVV10", "starting_structure": "a calculated one from the Alexandria database"}, "ground_state": {"method": "r²SCAN+rVV10", "program": "our DFT code", "energy_above_hull_meV_per_atom": 35, "magnetic_order": "none"}, "notes_on_the_results": {"notes": ["Part of Sn 5p lies far down, among the s bands, which pull its lower mark down to −9.7 eV, and can pull its centre too, which comes out at −3.36 eV, so neither is given as a value."]}, "run_times": {"this_property": ["Our DFT code, r²SCAN+rVV10 single point with density of states, 2 runs (8 atoms, 96 k-points, 768-point k-mesh for the density of states): 26 to 34 s each on 16 vCPUs (AMD EPYC).", "Of these, the runs added for the analysis of the shells (methods run: r²SCAN+rVV10) used 6.9 vCPU-minutes.", "Of these, the runs added for the analysis of the band edges (methods run: r²SCAN+rVV10) used 9.1 vCPU-minutes.", "A calculation may also rest on runs that weren't added for it."]}}